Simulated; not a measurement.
{"formula": "MgB2C2", "space_group": "Cmce", "property": "point defect", "of": {"defect": "N on C's site", "site": ["C", "8e", 0.25, 0.4267, 0.25]}, "method": {"name": "r²SCAN supercell at one k-point, searched from several starting structures in PBEsol, corrected for its size, and set against HSE06's band edges", "program": "VASP 6.6.1, with our DFT code for the band edges and the permittivity, and pydefect 0.10.1 for the correction", "known_error": "Twenty donors' levels were 0.15 eV from measured ones on average, but the seven deeper than 0.1 eV were 0.4 off and the worst 1.4; formation energies were 0.5 eV off for Schottky and Frenkel pairs, nearly all in halides, and a like calculation of neutral oxygen vacancies was 0.8 eV off."}, "notes": ["Only the nearest neighbours are listed, so longer bonds may be left out.", "The remaining notes are on the crystal's structure and ground state.", "The gap in r²SCAN is typically 20 to 30% too narrow, by our tests."], "caution": "Some of these results are doubtful; see the notes after them.", "values": {"host_band_gap_eV": 1.89, "stable_charges": [1, 0], "transition_levels": [{"charges": "+1/0", "above_valence_band_eV": 1.84, "below_conduction_band_eV": 0.05, "kind": "shallow donor"}], "formation_energy_with_fermi_level_at_valence_band_top_eV": {"+1": -0.88, "0": 0.95}, "formation_energy_with_fermi_level_in_mid_gap_eV": 0.06, "growth_for_these_energies": {"favours_the_defect": "most", "chemical_potentials_from_elements_at_0_K_eV": {"N": -2.31, "C": -0.11}, "in_equilibrium_with": ["elemental Mg", "solid BN from the Materials Project"]}}, "structure": {"cell": {"a": 10.881, "b": 9.429, "c": 7.413}, "sites": [["Mg", "8d", 0.1523, 0, 0], ["Mg", "8f", 0, 0.221, 0.4893], ["B", "8e", 0.25, 0.0941, 0.25], ["B", "8f", 0, 0.0883, 0.2242], ["B", "16g", 0.1278, 0.1592, 0.7448], ["C", "8e", 0.25, 0.4267, 0.25], ["C", "8f", 0, 0.0795, 0.7696], ["C", "16g", 0.1245, 0.1746, 0.2238]], "relaxed_in": "r²SCAN", "starting_structure": "a calculated one from the Materials Project"}, "ground_state": {"method": "r²SCAN", "program": "our DFT code", "energy_above_hull_meV_per_atom": 0, "magnetic_order": "none"}, "notes_on_the_results": {"notes": ["Charges from +1 to −1 were calculated, in a supercell of 120 atoms whose images lie 10.3 Å apart. There, at one mean-value k-point, away from Γ, VASP relaxed ten defect structures with PBEsol, and then, with r²SCAN, the best at each charge that the defect held. A relaxation stops, often at its first step in the second functional, once it is predicted to gain under 4 meV more in the first or 8 meV in the second, and that gain is counted. One that runs out of steps may have up to 50 meV left. The size correction (after Kumagai and Oba) uses a static permittivity of 9.4 to 14.5 by axis. Of three sites it is on the one that is lowest at a charge of +1, by 0.30 and 0.45 eV in PBEsol. Its other charges were started only there, and on another site its levels may differ.", "Aligned by the mean electrostatic potential, HSE06's valence-band top lies 0.53 eV below r²SCAN's, and its conduction-band bottom 0.06 eV above r²SCAN's, whose gap is 1.31 eV with the supercell's settings. Unless it is said below, a deep level stays put while those edges move, so its depth changes by that edge's shift.", "The level (+1/0) is shallow: no deeper state of its electron was found by a search that began in PBEsol, and a hydrogen-like model with a calculated band mass of 0.62 free-electron masses binds it by roughly 0.054 eV.", "At a charge of +1, it has 3 B at 1.55 Å and 2 Mg at 2.31 Å, where C had 3 B at 1.56 Å and 2 Mg at 2.25 Å.", "At a charge of −1 the extra electrons spread widely from each of the search's usual starting structures that settled in PBEsol, whose conduction band lies too low. So four distorted starting structures were relaxed again at a k-point where that band lies 0.22 eV higher. None gave a settled structure with those electrons localised in the gap. A DX centre isn't ruled out.", "N₂ is taken as no richer than at 1000 K and 1 bar, and all else is at 0 K. With the Fermi level less than 0.88 eV above the valence-band top its energy is below zero, so it would form until it had pushed the Fermi level back."]}, "run_times": {"this_property": ["Our DFT code, r²SCAN single point (40 atoms, 32 k-points): 12 s on 4 vCPUs (AMD EPYC).", "Our DFT code, HSE06 single point with band energies (40 atoms, 48 k-points, bands at 3 k-points): 4.1 min on 16 vCPUs (AMD EPYC).", "Our DFT code, r²SCAN single point with band energies (40 atoms, 48 k-points, bands at 4 k-points): 7 s on 16 vCPUs (AMD EPYC).", "Our DFT code, r²SCAN DFPT Γ-point phonons, permittivity and Born charges with their ground state (40 atoms, 72 k-points, further k-points of its own for the field's response): 3.1 min on 16 vCPUs (AMD EPYC).", "pydefect, finite-size charge corrections, 9 runs: 2 to 3 s each on 4 vCPUs, summing to 23 s.", "Its runs, timed or not, include those on the perfect crystal, and any on an element, but not those behind its hull of competing phases."]}}